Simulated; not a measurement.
{"formula": "In2ZrS3", "space_group": "P2_1/m", "property": "lattice thermal conductivity", "of": {"temperature_K": 600}, "method": {"name": "the phonons' Boltzmann equation with three-phonon, four-phonon and isotope scattering, and wave-like tunnelling between branches, on forces from r²SCAN+rVV10", "program": "The DFT code, phono3py 4.13 and FourPhonon 1.3, with our own scripts for the force constants", "known_error": "In our tests near 300 K, some in PBEsol, crystals that were too anharmonic for this method or had imaginary modes came out at 0.3 to 4 times the measured value."}, "notes": ["The crystal is taken as perfectly ordered, and any mixing of its elements on one kind of site, as in a solid solution, would usually lower the conductivity, and greatly if their masses differ widely.", "An element's sites are numbered in the order in which the structure lists them.", "Wavevectors q are in the reciprocal axes of the conventional cell."], "caution": "Some of these results are doubtful; see the notes after them.", "structure": {"cell": {"a": 8.875, "b": 3.709, "c": 9.068, "beta": 99.95}, "sites": [["In", "2e", -0.0043, 0.25, 0.1807], ["In", "2e", 0.751, 0.25, 0.5501], ["Zr", "2e", 0.4094, 0.25, 0.8257], ["S", "2e", 0.1516, 0.25, 0.6613], ["S", "2e", 0.4959, 0.25, 0.3281], ["S", "2e", 0.6767, 0.25, 0.0057]], "relaxed_in": "r²SCAN+rVV10", "starting_structure": "a guess, made by putting other elements into another crystal's structure, and relaxing or resizing it with learned potentials"}, "values": {"conductivity_W_per_m_K": null}, "ground_state": {"method": "r²SCAN+rVV10", "program": "dft", "energy_above_hull_meV_per_atom": 32, "magnetic_order": "none"}, "notes_on_the_results": {"notes": ["The conductivity isn't settled, since in displacements as large as thermal motion's at 600 K the cubic forces are 30.9% of the harmonic ones, and we trust force constants of the lattice at rest only up to 30%. The fitted force constants give no imaginary phonon.", "Its phonons' widths are on average 22.4% of their frequencies, counting none as over 100%, where we trust this perturbation theory only up to 8%. Without four-phonon scattering, whose calculated rates are unsure once they are so high, the mean width would be 11.7%. Much of the heat would pass by tunnelling between modes, which this method overestimates in a crystal of weakly bound layers, chains or molecules. The solution itself came to 0.35 W/(m K), as a mean over directions. That and the figures below may be far off, and count as no values. In our tests, crystals that were too anharmonic mostly came out at 0.4 to 0.9 times their measured conductivities, but CuI at 4 times. The force constants were fitted to the forces in 118 randomly displaced supercells, without the long-range forces of Born charges, for which the crystal's gap in r²SCAN+rVV10 is too narrow.", "By direction, the solution came to 0.22 W/(m K) along a, 0.56 along b and 0.27 along c, and its principal values are 0.21, 0.29 and 0.56. The lowest lies 21° from a. The lowest isn't settled, since much of it is tunnelling between modes, which this method overestimates across weakly bound layers or chains. The middle principal value, 0.29, may be too high, since 74% of it is tunnelling between modes, which this method overestimates across weakly bound chains or molecules.", "The heat capacity is 1.66 MJ/(m³ K). In displacements as large as classical thermal motion's, the cubic forces are 31% of the harmonic ones. The strongest bonds set that figure, which says little of a loosely held atom. Over all the modes, most of which carry little heat, the phonons' widths are on average 22.4% of their frequencies, and would be 11.7% without four-phonon scattering. Four-phonon collisions make 37% of the scattering of those that carry the heat.", "Half of the heat is carried by phonons below 59 cm⁻¹, and nine tenths below 225, in a spectrum that reaches 328. Half is carried by free paths of over 0.72 nm, in modes that hold 2.7% of the heat capacity. Half is carried by phonons that are faster than 1.6 km/s, and half by those that live longer than 0.43 ps. These medians follow whichever modes still carry the heat, so more scattering can raise them.", "By frequency, in steps of 50 cm⁻¹ from zero, the shares of the heat are 47, 15, 13, 9, 9 and 6%, with 1% above 300. By branch, counted from the lowest at each wavevector, the first 6 carry 13, 17, 13, 1, 2 and 2%, and the other 30 together 52%.", "These are the 8 modes with the largest shares of the heat on this mesh of 735 wavevectors, each with its number of equivalent wavevectors, its frequency, speed and lifetime, and their joint share: branch 3 at q = (0, 1/15, 0), ×2, 23 cm⁻¹, 3.3 km/s, 5.1 ps, 3.2%; branch 3 at q = (1/7, 1/15, 0), ×4, 24 cm⁻¹, 3.0 km/s, 2.6 ps, 2.1%; branch 3 at q = (1/7, 0, 0), ×2, 17 cm⁻¹, 3.2 km/s, 3.7 ps, 1.9%; branch 2 at q = (0, 0, 1/7), ×2, 12 cm⁻¹, 2.2 km/s, 7.8 ps, 1.8%; branch 2 at q = (0, 1/15, 1/7), ×4, 16 cm⁻¹, 1.9 km/s, 5.6 ps, 1.8%; branch 2 at q = (0, 1/15, 0), ×2, 14 cm⁻¹, 2.1 km/s, 6.3 ps, 1.6%; branch 2 at q = (1/7, 0, −1/7), ×2, 12 cm⁻¹, 2.0 km/s, 8.2 ps, 1.6%; branch 2 at q = (1/7, 1/15, 0), ×4, 18 cm⁻¹, 2.1 km/s, 3.7 ps, 1.5%. The modes nearest Γ also stand for the longer waves that the mesh misses, so their shares, and those of the lowest frequencies, depend on the mesh. The four-phonon rates are sampled at random, so the lifetime and share of a mode that is scattered mostly that way can be far off.", "It would be 31% higher without four-phonon scattering, the same with one isotope of each element, and the same by relaxation times, which treat every collision as resisting the flow. Tunnelling between modes gives 62% of it, or 0.22 W/(m K), which is left out of the shares of the heat above. Our own correction for the longest sound waves, which phono3py's mesh samples poorly, gives 4% of the conductivity. In grains of 100 nm, whose walls scatter every phonon, it is 0.35 W/(m K), or 100% as much. That includes 0.22 W/(m K) of tunnelling, which was calculated again with the walls' scattering added to the modes' widths. Of the heat in those grains, tunnelling aside, half is carried below 62 cm⁻¹ and nine tenths below 228, and the lowest three branches carry 40%. Tunnelling isn't calculated again for the mean values without four-phonon scattering and with one isotope of each element, but is held at 0.22 W/(m K).", "By the fitted force constants, the lowest optical mode at Γ is 34 cm⁻¹, moving the atoms mostly along b, with 95% of its kinetic energy on In (50% on In2 and 44% on In1); and the lowest mode of the waves that double the cell, at q = (1/2, 0, 0), is 11 cm⁻¹, moving the atoms mostly along b, with 58% of its kinetic energy on In (30% on In1 and 28% on In2), 22% on S and 20% on Zr. Under 40 cm⁻¹ the fit can be off by tens of cm⁻¹, and can hide a weak instability. A mode can be low because its atoms are heavy, so these shares needn't show which atom is held most loosely.", "At 600 K its phonons are strongly damped. Heat then also shifts their frequencies, which is left out, and can change the value by a third or more.", "In its harmonic spectrum, by frozen waves, a mode at Γ or on the zone's boundary is too soft, beside the calculation's noise, to be sure of its frequency or that it's real.", "The remaining notes are on the crystal's structure and ground state.", "The crystal's relaxation moved far from the starting structure.", "In r²SCAN+rVV10, a gap as narrow as this crystal's is often half the real one, or less."]}, "run_times": {"this_property": ["Drawing of randomly displaced supercells: 1 s on 4 vCPUs (Intel Xeon).", "r²SCAN+rVV10 single point, 122 runs: from 12 s (36 atoms, 3×3×3 k-mesh) to 53 s (60 atoms, 32 k-points) on 16 vCPUs, summing to 56 min.", "phono3py and FourPhonon, phonon Boltzmann transport with three-phonon scattering and randomly sampled four-phonon processes, after a fit of force constants to given forces (12 atoms, 735 three-phonon q-points): 5.8 min on 16 vCPUs (AMD EPYC).", "Together these used 16 vCPU-hours."]}}